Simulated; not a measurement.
{"formula": "LiIn", "space_group": "Fd-3m", "property": "the elastic constants, and the bulk, shear and Young's moduli", "method": {"name": "small strains, starting from the crystal as relaxed in LDA", "program": "our DFT code", "run_in": "LDA", "as_run": ["Our DFT code strained the relaxed crystal, in LDA."], "in_general": "The cell is strained slightly along each independent direction, its atoms are relaxed, and the elastic constants are read from the stresses, in the ground state's own method and magnetic order. The moduli are Hill's means for a dense polycrystal at 0 K. They say how a perfect crystal gives at first, and nothing of when it yields or breaks. Our DFT code, VASP or ABINIT gives the forces and stresses, and our own scripts fit the constants to them. Outside our DFT code they also relax the atoms, and they correct VASP's stress for its cutoff."}, "notes": ["Our DFT code strained the relaxed crystal, in LDA."], "caution": "Some of these results are doubtful; see the notes after them.", "structure": {"origin_choice": 2, "cell": {"a": 6.669}, "sites": [["Li", "8a", 0.125, 0.125, 0.125], ["In", "8b", 0.375, 0.375, 0.375]], "relaxed_in": "LDA", "starting_structure": "a measured one from the Crystallography Open Database"}, "values": {"bulk_modulus_in_GPa": 44, "shear_modulus_in_GPa": 17, "Young's_modulus_in_GPa": 46}, "notes_on_the_results": {"notes": ["Elastic constants in GPa (atoms relaxed under strains of about 2%): C₁₁ = 50.4, C₁₂ = 40.4, C₄₄ = 36.6.", "A polycrystal, by Hill's mean: bulk modulus 43.8 GPa, shear modulus 17.2 GPa, Young's modulus 45.5 GPa, Poisson's ratio 0.33. The crystal is so anisotropic that the mean is only a rough guide, since Reuss's and Voigt's bounds put the shear modulus between 10.3 and 24.0 GPa."]}, "run_times": {"this_calculation": ["Our DFT code, LDA relaxation in a fixed cell for the elastic constants, 2 runs (4 atoms, 16×16×16 k-mesh, 3 steps): 13 to 14 s each on 16 vCPUs (Intel Xeon)."]}}